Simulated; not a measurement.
{"formula": "SrCaO2", "space_group": "I4_1/amd", "property": "point defect", "of": {"defect": "Sr on Ca's site"}, "method": {"name": "r²SCAN supercell at one k-point, searched from several starting structures in PBEsol, corrected for its size, and set against HSE06's band edges", "program": "VASP 6.6.1, with our DFT code for the band edges and the permittivity, and pydefect 0.10.1 for the correction"}, "notes": ["Charges from +2 to −2 were calculated, in a supercell of 64 atoms whose images lie 10.0 Å apart. There, at one mean-value k-point, away from Γ, VASP relaxed 15 defect structures with PBEsol, and then, with r²SCAN, the best at each charge that the defect held. A relaxation stops, often at its first step in the second functional, once it is predicted to gain under 4 meV more in the first or 8 meV in the second, and that gain is counted. One that runs out of steps may have up to 50 meV left. The size correction (after Kumagai and Oba) uses a static permittivity of 16 to 22 by axis.", "An electron that might trap itself beside it wasn't sought. Only the nearest neighbours are listed, so longer bonds may be left out. HSE06 often makes so wide a gap too narrow, by a few tenths of an eV or, in the widest, by over 2 eV, so levels may lie further from one edge or both than is given, and one just inside the true gap may be missed. The edges' error also passes into the formation energies of charged states, and of those with a shallow or localised carrier.", "The remaining notes are on the crystal's structure and ground state.", "The gap in r²SCAN is typically 20 to 30% too narrow, by our tests."], "caution": "Some of these results are doubtful; see the notes after them.", "structure": {"origin_choice": 2, "cell": {"a": 5, "c": 9.926}, "sites": [["Sr", "4a", 0, 0.75, 0.125], ["Ca", "4b", 0, 0.25, 0.375], ["O", "8e", 0, 0.25, 0.1351]], "relaxed_in": "r²SCAN", "starting_structure": "a calculated one from the Alexandria database"}, "values": {"host_band_gap_eV": 5.02, "stable_charges": [0], "transition_levels": [], "formation_energy_with_fermi_level_at_valence_band_top_eV": {"0": -0.01}, "formation_energy_with_fermi_level_in_mid_gap_eV": -0.01, "growth_for_these_energies": {"favours_the_defect": "most", "chemical_potentials_from_elements_at_0_K_eV": {"Sr": 0.0, "Ca": -0.49}, "in_equilibrium_with": ["the phases into which the crystal would decompose, in its place", "solid CaO from the Materials Project", "solid SrO from the Materials Project"]}}, "ground_state": {"method": "r²SCAN", "program": "our DFT code", "energy_above_hull_meV_per_atom": 35, "magnetic_order": "none"}, "notes_on_the_results": {"notes": ["Aligned by the mean electrostatic potential, HSE06's valence-band top lies 0.73 eV below r²SCAN's, and its conduction-band bottom 0.35 eV above r²SCAN's, whose gap is 3.94 eV with the supercell's settings. Unless it is said below, a deep level stays put while those edges move, so its depth changes by that edge's shift.", "At a charge of 0, it has 6 O at 2.47 to 2.57 Å, where Ca had 6 O at 2.38 to 2.50 Å. At a charge of +1 the defect has the localised hole. 45% of its orbital is on one O, with 39% on another O, 5.0 Å away. The first O's 3 bonds to Ca, of 2.38 to 2.52 Å, lengthen by 0.07 Å, and its 3 bonds to Sr, of 2.49 to 2.59 Å, lengthen by between 0.00 and 0.04 Å.", "These energies put the crystal 35 meV per atom above its competing phases of other formulas, so it is taken as level with them, which narrows the chemical potentials' range or fixes them.", "The following capture's numbers are only for information, and aren't settled, since the energy of one of its two charges isn't. At a charge of +1 the defect can capture an electron from the conduction-band bottom, which frees 4.59 eV. The atoms then move, by 1.3 amu^½ Å in mass-weighted distance, and give 0.72 eV to phonons, so the emission peaks at 3.87 eV. Of that relaxation, 0.45 eV is the correction for the cell's size, mostly for the ions' polarisation beyond it. The motion and its forces are only those within the cell. By the forces that set off that motion, the phonons' mean energy is 49 meV, and so the Huang–Rhys factor is 15. That makes the band 0.44 eV wide at half its height in the cold, and 0.51 eV at 300 K. The two states' parabolas cross 5.2 eV up, which is the classical barrier to capture without light. Any error in HSE06's gap passes into these energies.", "A hole traps itself beside it by 0.43 eV, and in the perfect crystal by 0.45 eV, so the defect hardly binds it, and the energy and levels at a charge of +1 aren't counted.", "These numbers aren't settled, and are only for information. With the Fermi level at the valence-band top, the formation energy came out at 0.64 eV at a charge of +2 and −0.44 eV at +1. A localised carrier's energy is from an orbital of the distorted cell without it, and moves with its band edge from r²SCAN to HSE06. Counted from the valence-band top, the runs put the level (+1/0) at 0.43 eV.", "O₂ is taken as no richer than at 1000 K and 1 bar, and all else is at 0 K. When neutral it costs about nothing, so it mixes freely with the host.", "The remaining notes are on the crystal's structure and ground state.", "Another structure of this formula, one from Alexandria in space group R-3m, lies 6 meV per atom below the crystal."], "on_the_method": {"known_error": "This sort of defect wasn't checked systematically, but donors' levels deeper than 0.1 eV were 0.4 eV from measured ones on average, and anion vacancies' 0.6 eV; formation energies were 0.5 eV off for Schottky and Frenkel pairs, nearly all in halides, and a like calculation of neutral oxygen vacancies was 0.8 eV off."}}, "run_times": {"this_property": ["Our DFT code, r²SCAN single point (8 atoms, 75 k-points): 4 s on 4 vCPUs (AMD EPYC).", "Our DFT code, HSE06 single point with band energies (8 atoms, 75 k-points, bands at 1 k-point): 17 s on 16 vCPUs (AMD EPYC).", "Our DFT code, r²SCAN single point with band energies (8 atoms, 147 k-points, bands at 4 k-points): 5 s on 4 vCPUs (AMD EPYC).", "Our DFT code, r²SCAN DFPT Γ-point phonons, permittivity and Born charges with their ground state (8 atoms, 75 k-points, further k-points of its own for the field's response): 26 s on 4 vCPUs (AMD EPYC).", "pydefect, finite-size charge corrections, 16 runs: 2 to 5 s each on 4 vCPUs (AMD EPYC), summing to 39 s.", "Its runs, timed or not, include those on the perfect crystal, and any on an element, but not those behind its hull of competing phases."]}}